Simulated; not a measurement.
{"formula": "Rb4InGe3Br12", "space_group": "Im-3m", "property": "plasma frequency and Fermi velocity", "method": {"name": "r²SCAN+rVV10", "program": "The DFT code and BoltzTraP2 26.3.1", "known_error": "In our tests on 28 metals, its plasma frequencies missed the measured ones by 13% in the median and were mostly too high, most of all in the magnets Fe and FeSn, at 1.7 and 2.6 times the measured."}, "notes": ["BoltzTraP2 interpolated the bands from 20 irreducible k-points. The sums over the Fermi surface are at 300 K, without spin–orbit coupling. The plasma frequency is Drude's, unscreened. All electrons are taken to have one mean free path λ, which isn't calculated. Correlations that make electrons heavier are left out."], "caution": "The crystal's structure or ground state is in some doubt; see the notes after the results.", "structure": {"cell": {"a": 10.976}, "sites": [["Rb", "8c", 0.25, 0.25, 0.25], ["In", "2a", 0, 0, 0], ["Ge", "6b", 0, 0.5, 0.5], ["Br", "12d", 0.25, 0, 0.5], ["Br", "12e", 0.2532, 0, 0]], "relaxed_in": "r²SCAN+rVV10", "starting_structure": "a calculated one from the Alexandria database"}, "values": {"plasma_frequency_eV": 1.87, "rms_fermi_velocity_1e5_m_per_s": 6.8, "resistivity_times_mean_free_path_1e-16_ohm_m2": 97.2}, "ground_state": {"method": "r²SCAN+rVV10", "program": "dft", "energy_above_hull_meV_per_atom": 62, "magnetic_order": "none"}, "notes_on_the_results": {"notes": ["On their own k-mesh, these sums have 0.096 states per eV and atom at the Fermi level.", "The remaining notes are on the crystal's structure and ground state.", "In our runs, under 1% of the halogen-rich crystals that began from a measured structure were metals without moments. So the real crystal may distort, split its valences or take moments, and have a gap, though HSE06 seldom opened one in such a metal's own structure."]}, "run_times": {"this_property": ["r²SCAN+rVV10 single point with band energies, 3 runs (20 atoms, 4×4×4 k-mesh): from 14 s (bands at 10 k-points) to 71 s (bands at 320 k-points) on 16 vCPUs (Intel Xeon), summing to 99 s.", "BoltzTraP2, band interpolation and Boltzmann transport, 2 runs (20 atoms, 1 band): 2 s (10 irreducible k-points) and 2 s (20 irreducible k-points) on 4 vCPUs (Intel Xeon).", "Together these used 27 vCPU-minutes."]}}